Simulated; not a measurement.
{"formula": "CaMo3(BO3)4", "space_group": "C2", "property": "band gap", "method": {"name": "HSE06, without phonons or spin–orbit coupling", "program": "dft", "known_error": "In our one test on a magnet of a 4d or 5d metal HSE06's gap was about 2 eV wider than the measured one, and in 44 magnetic insulators of 3d metals it missed by 0.7 eV on average."}, "notes": ["Those differ slightly, which adds to the error of any difference between the runs, and can by itself fail a check.", "The least direct gap is taken within one spin.", "HSE06's band edges were sought on its k-mesh, at points where the ground state's bands lie at or near their edges, and where its own levels pointed to a narrower gap. So a place that symmetry doesn't fix is usually taken from those bands, and is only rough.", "An atomic sphere holds only a third to three quarters of a 4d or 5d ion's spin.", "Coordinates of k are in the reciprocal axes of the conventional cell.", "The remaining notes are on the crystal's structure and ground state.", "The gap in r²SCAN+U may be too narrow, but a U on Mo or W can also open a gap in a crystal that is really a metal.", "r²SCAN+U can choose the wrong magnetic order, or give one to a crystal that really has none.", "With a U, an order of the d orbitals can distort a crystal far more than it really does."], "caution": "Some of these results are doubtful; see the notes after them.", "structure": {"cell": {"a": 7.74, "b": 9.726, "c": 6.263, "beta": 111.65}, "sites": [["Ca", "2a", 0, 0, 0], ["Mo", "2a", 0, 0.4427, 0], ["Mo", "4c", 0.2261, 0.7698, 0.5499], ["B", "2b", 0, 0.0484, 0.5], ["B", "2b", 0, 0.4953, 0.5], ["B", "4c", 0.2204, 0.7223, 0.0563], ["O", "2b", 0, 0.6349, 0.5], ["O", "2b", 0, 0.906, 0.5], ["O", "4c", 0.0638, 0.4243, 0.3539], ["O", "4c", 0.0752, 0.1126, 0.3608], ["O", "4c", 0.1677, 0.7992, 0.1999], ["O", "4c", 0.1959, 0.5826, 0.0224], ["O", "4c", 0.1965, 0.2905, 0.08]], "relaxed_in": "r²SCAN+U (U = 2.7 eV on Mo)", "starting_structure": "a calculated one from the Alexandria database"}, "values": {"band_gap_eV": 0.86, "gap_type": "indirect", "valence_top_at": "near k = (0.73, 0, −0.22)", "conduction_bottom_at": "zone-boundary point k = (0, 1, 0)", "least_direct_gap_eV": 0.91, "least_direct_gap_at": "near k = (0.84, 0, −0.26)", "sizes_of_the_largest_moments_within_atomic_spheres_μB": {"Mo": 1.73}}, "ground_state": {"method": "r²SCAN+U", "program": "dft", "energy_above_hull_meV_per_atom": 58, "band_gap_eV": 0.77, "magnetic_order": "ferromagnetic"}, "notes_on_the_results": {"notes": ["Both edges belong to the majority spin.", "HSE06 can hold up moments and open a false gap in a compound of a 4d or 5d metal that is really a metal, as many ruthenates and molybdates are.", "The remaining notes are on the crystal's structure and ground state.", "The crystal's relaxation began in space group R32 with 20 atoms in the primitive cell, and didn't keep that symmetry.", "A U works against bonds between atoms of Mo or W, and favours moments in their place: in our tests with r²SCAN, it removed the pairs of MoO₂'s measured structure, and took the real La₂Mo₂O₇ from 9 to 67 meV per atom above the hull. Here such atoms have moments and lie near enough to bond, so those moments, the structure and any gap may be false, and the crystal may seem more stable than it is."]}, "run_times": {"this_property": ["HSE06 single point with band energies (20 atoms, 45 k-points, bands at 10 k-points, spin-polarised): 95 s on 16 vCPUs (AMD EPYC).", "PBEsol+U single point, 2 runs (20 atoms, 12 k-points, spin-polarised): 11 to 13 s each on 4 vCPUs (AMD EPYC).", "PBEsol+U search for the lowest filling of the orbitals (20 atoms, 12 k-points, spin-polarised, light settings): 76 s on 4 vCPUs (AMD EPYC).", "HSE06 single point with band energies (20 atoms, 45 k-points, bands at 10 k-points, spin-polarised): 7.8 min on 16 vCPUs (AMD EPYC).", "Together these used 2.6 vCPU-hours."]}}